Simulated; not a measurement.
{"material": "Fd-3m YNi₂(111) on I4/mmm SrGa₄(112)", "family": "joints between two conductors", "design": {"substrate": "SrGa4", "film": "YNi2", "fit": 1}, "method": "One abrupt interface between two stoichiometric slabs in vacuum, at 0 K, with the film strained to the substrate. Indices are on the axes of each space group's standard setting. Each crystal was relaxed beforehand in r²SCAN+rVV10 in VASP. The learned potential PET-MAD ranked its faces and endings, and with D3 chose the arrangement, and but for magnetic metals and some other magnets set the film's thinning and inner displacements and each slab's far face, which DFT holds as they are. r²SCAN+rVV10 in our DFT code (PAW, 480 eV, dipole correction) relaxed up to 6 Å on each side of the interface, and the same atoms of each slab alone, for up to three pairs of endings. The values are those of the pair with the highest work of separation less the cost of its two cuts, which is the potential's less what the bare slabs gain in DFT.", "check_against_measurements": {"summary": "The works were compared with published values for 30 pairs. The 6 pairs of solid elements, whose values rest on estimated surface energies, were 0.27 J/m² off (root mean square), but the 24 of a metal on a carbide, nitride or boride, mostly measured as liquid drops and then raised by 28% (the median by which the solid metals' calculated surface energies exceed their liquids' measured surface tensions), were 1.3 J/m² too high on average, and their differences hardly beat predicting none (1.15 against 1.26 J/m²). The work functions of 41 faces, nearly all of elements, were 0.31 eV off, and 0.11 eV too low on average. Works between other compounds, and the distance, are unchecked. About a fifth of the library was added after this comparison: most of its magnets, ordered alloys and semimetals, every crystal of over 24 atoms, and those with Pr, Nd or a noble gas.", "properties": {"work of separation": {"bar": "missed, with an error in a change of 1.18 J/m², against a bar of 0.45 and 1.44 for predicting no change", "least_change_taken_as_resolved": "1.45 J/m²"}, "contact potential": {"bar": "missed, with an error in a change of 0.41 eV, against a bar of 0.30 and 0.82 for predicting no change", "least_change_taken_as_resolved": "0.45 eV"}}}, "warnings": ["Nothing tests how far the two crystals would react in time, or whether this interface could be grown. Other faces, endings or oxygen contents can give very different values."], "caution": "Some of these results are doubtful; see the notes after them.", "substrate": {"formula": "SrGa4", "space_group": "I4/mmm", "lattice_lengths_A": [4.405, 4.405, 10.643], "face": "(112)", "cells_in_the_ending": 1, "outer_planes_before_relaxing": "Ga, SrGa₂ at 0.6 Å, Ga at 1.3 Å, Ga at 2.7 Å", "on_the_relaxed_bare_face": "each element's outermost atom lies at a depth of 0.0 Å for Ga and 0.4 Å for Sr", "bare_work_function_eV": 3.86}, "film": {"formula": "YNi2", "space_group": "Fd-3m", "lattice_lengths_A": [7.101, 7.101, 7.101], "face": "(111)", "cells_in_the_ending": 1, "outer_planes_before_relaxing": "Ni, Y at 0.5 Å, Ni₃ at 2.0 Å", "on_the_relaxed_bare_face": "each element's outermost atom lies at a depth of 0.0 Å for Ni and 0.1 Å for Y", "note": "The lattice lengths are the unstrained crystal's, and the bare levels the strained film's.", "bare_work_function_eV": 3.68}, "fit": "5 cells of YNi₂(111) on 3 of SrGa₄(112), with [1-21] along [1-31], in 115.2 Å² and 165 atoms; the film is strained by +4.8% and +0.7% in the plane and −1.8% along its normal", "values": {"work_of_separation_J_per_m2": 2.46, "shortest_distance_across_A": 2.35, "contact_potential_eV": -0.18}, "standard_errors": {}, "definitions": {"work_of_separation_J_per_m2": "The energy to part the interface into two relaxed slabs, with the film still strained.", "shortest_distance_across_A": "The shortest distance between an atom of the substrate and one of the film.", "contact_potential_eV": "The film's work function less the substrate's, on the bare faces that join."}, "search": ["the learned potential PET-MAD, with D3's dispersion, relaxed 48 placings of 3 pairs of endings, and has a work of separation of 2.62 J/m² for this one", "SrGa₄ ends, before relaxing and in one cell of its face, in Ga, SrGa₂ at 0.6 Å, Ga at 1.3 Å, Ga at 2.7 Å", "YNi₂ ends, before relaxing and in one cell of its face, in Ni, Y at 0.5 Å, Ni₃ at 2.0 Å"], "other_endings": ["in the same DFT with YNi₂ ending in Y, Ni at 0.5 Å, Y at 1.0 Å, Ni₃ at 2.6 Å, which ranks 0.25 J/m² behind: contact potential −0.50 eV and work of separation 2.10 J/m², with a bare work function of 3.37 eV for YNi₂ and Ni–Ga nearest across (its joined cell's furthest atom, of Ga, moved 1.44 Å; less sure, for a rearranged joined cell)", "in the same DFT with YNi₂ ending in Y, Ni₃ at 1.5 Å, which ranks 0.48 J/m² behind: contact potential −1.06 eV and work of separation 1.94 J/m², with a bare work function of 2.81 eV for YNi₂ and Ni–Ga nearest across (its joined cell's furthest atom, of Ga, moved 2.15 Å; less sure, for a rearranged joined cell, a rearranged bare slab and the start of a reaction or of mixing)"], "bonding": "shortest distance across 2.35 Å (Ni–Ga, the film's atom first); contacts within 1.17 times their covalent radii and 0.7 Å of both atoms' shortest: Ni–Ga 19.1 per nm² at 2.35–2.76 Å, Ni–Sr 1.7 per nm² at 2.75–2.96 Å, Y–Ga 13.9 per nm² at 2.93–3.24 Å, Y–Sr 0.9 per nm² at 3.55 Å", "structure": {"cell_A": [[6.166, 6.23, 0.0], [-12.332, 6.23, 0.0], [0.0, 0.0, 38.4]], "symbols": "Ga Sr Ga Ga Ga Ga Sr Ga Ga Ga Ga Sr Ga Ga Ga Ga Sr Ga Ga Ga Ga Sr Ga Ga Ga Ga Sr Ga Ga Ga Ga Sr Ga Ga Ga Ga Sr Ga Ga Ga Ga Sr Ga Ga Ga Ga Sr Ga Ga Ga Ga Sr Ga Ga Ga Ga Sr Ga Ga Ga Ga Sr Ga Ga Ga Ga Sr Ga Ga Ga Ga Sr Ga Ga Ga Y Ni Ni Ni Y Ni Y Ni Ni Ni Y Ni Y Ni Ni Ni Y Ni Y Ni Ni Ni Y Ni Y Ni Ni Ni Y Ni Y Ni Ni Ni Y Ni Y Ni Ni Ni Y Ni Y Ni Ni Ni Y Ni Y Ni Ni Ni Y Ni Y Ni Ni Ni Y Ni Y Ni Ni Ni Y Ni Y Ni Ni Ni Y Ni Y Ni Ni Ni Y Ni Y Ni Ni Ni Y Ni Y Ni Ni Ni Y Ni", "substrate_atoms": 75, "positions_from_the_learned_potential_A": [[-4.84, 9.34, 6.79], [0.04, 6.23, 7.17], [-9.23, 4.88, 7.19], [-3.06, 7.58, 7.19], [-1.16, 9.35, 7.56], [-3.62, 6.23, 9.42], [-4.74, 9.34, 10.02], [-1.66, 7.87, 9.85], [-7.83, 4.59, 9.85], [-5.89, 6.23, 10.52], [-2.07, 9.34, 12.0], [-3.15, 6.23, 12.63], [-6.23, 4.67, 12.63], [-0.06, 7.79, 12.63], [-4.23, 9.34, 13.26], [-0.45, 6.19, 14.76], [-1.59, 9.38, 15.37], [-4.58, 7.78, 15.35], [-4.68, 10.92, 15.24], [-2.55, 6.21, 16.27], [-5.33, 9.44, 17.19], [-5.11, 6.46, 18.26], [-3.32, 10.16, 18.49], [-1.86, 8.03, 18.25], [-0.09, 7.97, 20.25], [1.33, 3.11, 6.79], [-6.13, 6.23, 7.17], [3.11, 4.88, 7.19], [-9.22, 7.58, 7.19], [-7.33, 9.35, 7.56], [-9.79, 6.23, 9.42], [1.43, 3.11, 10.02], [-7.83, 7.87, 9.85], [4.5, 4.59, 9.85], [-12.05, 6.23, 10.52], [-8.24, 9.34, 12.0], [-9.31, 6.23, 12.63], [-6.23, 10.9, 12.63], [-6.23, 7.79, 12.63], [1.94, 3.12, 13.26], [-6.59, 6.2, 14.73], [-7.77, 9.34, 15.19], [1.53, 1.66, 15.44], [1.58, 4.51, 15.34], [-8.86, 6.26, 15.89], [2.16, 3.17, 17.84], [6.06, 6.28, 17.75], [3.75, 4.23, 20.18], [-8.66, 6.38, 18.34], [-7.63, 8.86, 18.32], [-4.84, 3.11, 6.79], [-12.3, 6.23, 7.17], [-3.06, 4.88, 7.19], [3.11, 7.58, 7.19], [-1.16, 3.12, 7.56], [2.54, 6.23, 9.42], [-4.74, 3.11, 10.02], [-1.66, 1.64, 9.85], [-1.66, 4.59, 9.85], [0.28, 6.23, 10.52], [-2.07, 3.12, 12.0], [3.02, 6.23, 12.63], [-0.06, 4.67, 12.63], [-0.06, 1.56, 12.63], [-4.23, 3.12, 13.26], [5.67, 6.3, 14.63], [-1.53, 3.13, 15.22], [1.46, 7.89, 15.37], [-4.66, 4.56, 15.55], [3.42, 6.19, 15.81], [-5.41, 3.06, 17.89], [0.36, 5.81, 17.83], [-2.75, 3.95, 18.21], [3.0, 7.8, 17.63], [-0.88, 2.74, 20.1], [0.0, 7.81, 31.61], [4.31, 6.54, 30.13], [-3.71, 2.17, 30.13], [1.84, 5.91, 30.14], [-0.01, 7.78, 28.59], [2.88, 6.96, 28.16], [-4.1, 3.66, 27.68], [1.45, 7.39, 26.16], [-0.41, 9.26, 26.15], [-2.25, 1.78, 26.15], [-4.09, 3.66, 24.59], [0.04, 7.81, 24.17], [2.9, 7.02, 23.61], [-1.44, 8.26, 22.25], [0.43, 6.36, 22.05], [-5.13, 2.68, 22.15], [2.82, 7.11, 20.44], [-2.79, 8.64, 20.32], [3.7, 4.07, 31.61], [-4.32, 9.03, 30.13], [-6.17, 10.89, 30.13], [-6.79, 8.4, 30.14], [3.69, 4.04, 28.59], [-5.75, 9.45, 28.16], [5.77, 6.15, 27.68], [-7.19, 9.89, 26.16], [3.29, 5.52, 26.15], [-4.72, 10.51, 26.15], [5.77, 6.16, 24.64], [3.7, 4.07, 24.2], [-5.75, 9.47, 23.63], [2.3, 4.53, 22.18], [-8.16, 8.86, 22.15], [4.76, 5.09, 22.27], [-5.58, 9.69, 20.44], [1.21, 4.12, 20.08], [-1.23, 2.83, 31.61], [-9.26, 7.79, 30.13], [1.23, 3.41, 30.13], [0.61, 0.93, 30.14], [-1.24, 2.79, 28.59], [1.65, 1.98, 28.16], [0.84, 4.91, 27.68], [0.21, 2.41, 26.16], [-1.64, 4.28, 26.15], [2.68, 3.03, 26.15], [0.83, 4.92, 24.61], [-1.23, 2.89, 24.17], [1.67, 2.08, 23.6], [-2.66, 3.28, 22.05], [-0.8, 1.46, 22.25], [-0.18, 3.92, 22.14], [-10.4, 7.74, 20.44], [-4.4, 3.72, 20.07], [-4.93, 6.57, 31.61], [-0.62, 5.3, 30.13], [-2.47, 7.15, 30.13], [-3.09, 4.66, 30.14], [-4.94, 6.53, 28.59], [-2.05, 5.72, 28.16], [-2.86, 8.65, 27.68], [-3.49, 6.15, 26.16], [-5.34, 8.02, 26.15], [-1.02, 6.77, 26.15], [-2.89, 8.64, 24.62], [-4.91, 6.56, 24.17], [-2.02, 5.78, 23.63], [-6.29, 7.0, 22.15], [-4.52, 5.16, 22.11], [-3.91, 7.61, 22.17], [-2.15, 5.71, 20.5], [-7.64, 7.45, 20.24], [-9.87, 5.32, 31.61], [-5.56, 4.05, 30.13], [-7.41, 5.91, 30.13], [-1.86, 9.65, 30.14], [-9.87, 5.29, 28.59], [-6.99, 4.47, 28.16], [-7.79, 7.4, 27.68], [-8.42, 4.9, 26.16], [-10.27, 6.77, 26.15], [-5.95, 5.52, 26.15], [-7.81, 7.37, 24.6], [-9.84, 5.33, 24.19], [-6.94, 4.51, 23.62], [-11.28, 5.74, 22.25], [-3.27, 10.13, 22.22], [-8.78, 6.35, 22.23], [-7.22, 4.63, 20.42], [5.53, 6.27, 20.45]], "relaxed_positions_A": [[-4.84, 9.34, 6.79], [0.04, 6.23, 7.17], [-9.23, 4.88, 7.19], [-3.06, 7.58, 7.19], [-1.16, 9.35, 7.56], [-3.62, 6.23, 9.42], [-4.74, 9.34, 10.02], [-1.66, 7.87, 9.85], [-7.83, 4.59, 9.85], [-5.89, 6.23, 10.52], [-2.07, 9.34, 12.0], [-3.15, 6.23, 12.63], [-6.23, 4.67, 12.63], [-0.06, 7.79, 12.63], [-4.23, 9.34, 13.26], [-0.45, 6.2, 14.76], [-1.59, 9.38, 15.39], [-4.59, 7.79, 15.38], [-4.68, 10.94, 15.28], [-2.57, 6.22, 16.25], [-5.32, 9.47, 17.25], [-5.08, 6.47, 18.33], [-3.32, 10.18, 18.56], [-1.89, 7.99, 18.29], [-0.12, 7.98, 20.29], [1.33, 3.11, 6.79], [-6.13, 6.23, 7.17], [3.11, 4.88, 7.19], [-9.22, 7.58, 7.19], [-7.33, 9.35, 7.56], [-9.79, 6.23, 9.42], [1.43, 3.11, 10.02], [-7.83, 7.87, 9.85], [4.5, 4.59, 9.85], [-12.05, 6.23, 10.52], [-8.24, 9.34, 12.0], [-9.31, 6.23, 12.63], [-6.23, 10.9, 12.63], [-6.23, 7.79, 12.63], [1.94, 3.12, 13.26], [-6.58, 6.19, 14.74], [-7.75, 9.34, 15.19], [1.53, 1.71, 15.48], [1.55, 4.5, 15.35], [-8.88, 6.3, 15.89], [2.16, 3.1, 17.86], [6.01, 6.3, 17.79], [3.75, 4.22, 20.24], [-8.58, 6.37, 18.34], [-7.63, 8.9, 18.35], [-4.84, 3.11, 6.79], [-12.3, 6.23, 7.17], [-3.06, 4.88, 7.19], [3.11, 7.58, 7.19], [-1.16, 3.12, 7.56], [2.54, 6.23, 9.42], [-4.74, 3.11, 10.02], [-1.66, 1.64, 9.85], [-1.66, 4.59, 9.85], [0.28, 6.23, 10.52], [-2.07, 3.12, 12.0], [3.02, 6.23, 12.63], [-0.06, 4.67, 12.63], [-0.06, 1.56, 12.63], [-4.23, 3.12, 13.26], [5.68, 6.32, 14.67], [-1.55, 3.15, 15.23], [1.45, 7.9, 15.39], [-4.65, 4.57, 15.56], [3.4, 6.18, 15.82], [-5.43, 3.04, 17.95], [0.36, 5.78, 17.88], [-2.7, 3.94, 18.29], [2.97, 7.82, 17.62], [-0.87, 2.74, 20.13], [-0.01, 7.8, 31.62], [4.3, 6.53, 30.15], [-3.71, 2.15, 30.14], [1.83, 5.89, 30.15], [-0.01, 7.76, 28.6], [2.87, 6.95, 28.17], [-4.1, 3.65, 27.7], [1.44, 7.38, 26.17], [-0.41, 9.25, 26.17], [-2.26, 1.77, 26.17], [-4.09, 3.64, 24.61], [0.03, 7.8, 24.18], [2.9, 7.01, 23.64], [-1.46, 8.25, 22.28], [0.4, 6.37, 22.08], [-5.14, 2.67, 22.18], [2.79, 7.12, 20.46], [-2.81, 8.62, 20.36], [3.69, 4.06, 31.62], [-4.33, 9.02, 30.15], [-6.18, 10.87, 30.14], [-6.8, 8.39, 30.15], [3.68, 4.02, 28.6], [-5.76, 9.44, 28.17], [5.76, 6.14, 27.7], [-7.19, 9.87, 26.17], [3.29, 5.51, 26.17], [-4.72, 10.49, 26.17], [5.77, 6.16, 24.66], [3.7, 4.07, 24.21], [-5.76, 9.47, 23.65], [2.29, 4.54, 22.2], [-8.15, 8.84, 22.17], [4.76, 5.07, 22.29], [-5.58, 9.68, 20.47], [1.26, 4.02, 20.08], [-1.24, 2.81, 31.62], [-9.26, 7.77, 30.15], [1.22, 3.4, 30.14], [0.6, 0.91, 30.15], [-1.25, 2.78, 28.6], [1.64, 1.96, 28.17], [0.83, 4.89, 27.7], [0.21, 2.39, 26.17], [-1.65, 4.26, 26.17], [2.68, 3.01, 26.17], [0.83, 4.9, 24.63], [-1.24, 2.89, 24.17], [1.67, 2.08, 23.59], [-2.67, 3.28, 22.06], [-0.81, 1.46, 22.27], [-0.19, 3.93, 22.15], [-10.4, 7.66, 20.45], [-4.41, 3.7, 20.09], [-4.94, 6.55, 31.62], [-0.63, 5.28, 30.15], [-2.48, 7.14, 30.14], [-3.1, 4.65, 30.15], [-4.95, 6.52, 28.6], [-2.06, 5.7, 28.17], [-2.87, 8.63, 27.7], [-3.49, 6.13, 26.17], [-5.35, 8.0, 26.17], [-1.02, 6.75, 26.17], [-2.91, 8.63, 24.65], [-4.92, 6.54, 24.17], [-2.03, 5.77, 23.67], [-6.29, 6.97, 22.17], [-4.53, 5.15, 22.13], [-3.94, 7.59, 22.17], [-2.17, 5.71, 20.56], [-7.64, 7.47, 20.26], [-9.87, 5.3, 31.62], [-5.56, 4.03, 30.15], [-7.41, 5.89, 30.14], [-1.87, 9.63, 30.15], [-9.88, 5.27, 28.6], [-6.99, 4.45, 28.17], [-7.8, 7.38, 27.7], [-8.43, 4.89, 26.17], [-10.28, 6.75, 26.17], [-5.96, 5.51, 26.17], [-7.82, 7.36, 24.63], [-9.85, 5.32, 24.2], [-6.94, 4.48, 23.66], [-11.27, 5.71, 22.27], [-3.28, 10.13, 22.24], [-8.78, 6.33, 22.26], [-7.22, 4.63, 20.47], [5.5, 6.27, 20.49]], "largest_force_eV_per_A": 0.023}, "notes_on_the_results": {"warnings": ["The joined cell has rearranged, moving an atom of Ga in SrGa₄ by 2.4 Å, and another search could end elsewhere.", "The crystals have begun to react or mix, and the values include that. These atoms have lost at least half of their shortest bonds to their own crystal, and are bonded to the other: 1 Ga of SrGa₄ (from Ga to Ni)."]}, "run_times": ["structure search with the learned potential PET-MAD and D3 (165 atoms): 503 s on 16 vCPUs (AMD EPYC).", "r²SCAN+rVV10 relaxation of a slab in our DFT code, 7 runs (75 to 165 atoms): 70 to 1,357 s each on 16 vCPUs (Intel Xeon).", "r²SCAN+rVV10 single point of a slab in our DFT code, 3 runs (165 atoms): 292 to 714 s each on 60 vCPUs (AMD EPYC, Intel Xeon).", "r²SCAN+rVV10 single point of a slab in our DFT code, 4 runs (75 to 90 atoms): 157 to 356 s each on 16 vCPUs (Intel Xeon)."]}